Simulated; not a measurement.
{"material": "amorphous Hf₆₄La₃₆ oxynitride with 28% N", "nominal_atomic_percent": {"Hf": 24.65, "La": 13.86, "N": 17.22, "O": 44.27}, "how_its_cells_were_made": "The learned potential PET-MAD-S 1.6 cooled 6 melts of about 102 atoms (starting temperature 4400 to 4500 K) at 97 to 300 K/ps, with its pressure corrected to DFT's, to 45% of their starting temperature, and then to 300 K in a few ps. VASP, in r²SCAN+rVV10 without spin, then relaxed each glass's atoms and volume at 0 K. Springs kept the hot anions from pairing. So fast a quench leaves more disorder than a real glass has, and the composition may really crystallise or unmix.", "cell": "Number 4 of 6. One cell's values scatter about the glass's.", "atoms_in_the_cell": {"Hf": 25, "La": 14, "N": 18, "O": 44}, "structure": {"method": "A learned potential's quench, last relaxed in r²SCAN+rVV10 by our DFT code.", "cubic_cell_side_angstrom": 11.351, "positions_angstrom": {"Hf": [[3.64, 0.09, 0.35], [4.97, 2.31, 2.69], [6.22, 9.41, 7.59], [4.07, 4.39, 8.49], [5.21, 1.31, 8.66], [0.57, 9.57, 6.87], [2.3, 7.24, 6.17], [9.48, 2.29, 3.22], [10.63, 7.8, 4.46], [1.83, 2.01, 2.76], [3.39, 9.88, 8.68], [6.78, 2.6, 0.08], [8.5, 10.45, 5.03], [9.73, 4.87, 5.38], [3.51, 3.82, 0.07], [7.34, 0.25, 2.17], [6.23, 5.5, 10.19], [10.98, 1.52, 5.96], [7.17, 4.62, 2.36], [11.26, 0.2, 1.27], [4.07, 7.6, 10.93], [10.38, 2.75, 11.14], [9.38, 8.72, 1.78], [9.14, 6.01, 11.08], [6.46, 9.43, 10.65]], "La": [[6.69, 1.9, 5.65], [5.78, 8.64, 2.77], [0.37, 9.11, 10.21], [0.23, 5.11, 2.37], [3.41, 10.86, 5.38], [9.31, 7.56, 7.79], [8.78, 0.04, 8.97], [1.94, 9.02, 2.61], [0.78, 5.37, 8.77], [8.62, 3.54, 8.33], [6.18, 5.87, 5.76], [3.84, 5.58, 2.84], [2.87, 3.63, 5.65], [1.39, 1.59, 8.84]], "N": [[3.58, 0.47, 9.79], [11.1, 7.8, 2.42], [5.13, 3.95, 1.56], [11.16, 2.33, 1.83], [2.7, 5.4, 7.36], [4.15, 5.65, 10.35], [2.81, 9.02, 6.91], [9.19, 1.01, 4.87], [5.04, 8.78, 9.26], [6.71, 10.98, 3.92], [4.85, 10.95, 7.36], [5.46, 3.2, 10.04], [8.56, 2.17, 10.55], [1.17, 8.5, 4.86], [7.49, 4.63, 0.35], [4.33, 2.65, 7.33], [7.36, 2.4, 2.52], [3.14, 1.97, 1.26]], "O": [[11.27, 0.95, 10.72], [10.99, 3.41, 9.41], [4.73, 9.69, 0.53], [6.55, 11.34, 9.97], [7.42, 9.75, 1.2], [9.07, 4.45, 3.22], [10.38, 9.6, 8.37], [11.34, 5.88, 4.61], [8.93, 6.69, 5.47], [2.24, 4.96, 1.04], [1.39, 10.54, 8.58], [10.11, 1.49, 7.69], [10.2, 5.03, 7.3], [2.5, 8.37, 10.0], [1.07, 0.11, 2.96], [10.26, 9.95, 0.47], [2.01, 3.89, 3.45], [0.49, 7.46, 7.37], [8.8, 8.92, 3.64], [3.66, 7.53, 1.61], [3.76, 6.35, 4.99], [7.75, 9.03, 9.09], [2.49, 3.56, 9.68], [10.77, 3.11, 4.65], [5.88, 5.32, 8.11], [1.77, 10.58, 0.61], [1.12, 2.66, 6.76], [6.23, 6.21, 3.25], [3.43, 1.6, 4.02], [3.96, 9.6, 3.6], [7.94, 3.94, 5.96], [10.47, 4.73, 0.37], [7.74, 10.6, 6.84], [9.37, 0.34, 2.21], [5.64, 0.96, 1.15], [5.34, 3.56, 4.33], [10.08, 9.3, 5.84], [8.15, 5.84, 9.33], [7.13, 1.75, 7.87], [10.52, 7.02, 9.98], [6.17, 7.32, 11.2], [6.36, 8.08, 6.18], [8.52, 7.09, 1.2], [0.94, 0.02, 5.97]]}}, "density": {"method": "The volume that VASP's r²SCAN+rVV10 gave after the learned potential's quench.", "known_error": "It was 4% from the measured density (root mean square) in 45 oxide glasses and dense films.", "g_per_cm3": 8.36}, "thermal_conductivity": {"method": "Calculated by the harmonic theory of Allen and Feldman, in r²SCAN+rVV10 without spin, by our plane-wave PAW DFT code. That relaxed the cell's atoms again at its volume, to 0.003 eV/Å, and found its force constants by perturbation theory, at 500 eV and Γ. They were interpolated to 4×4×4 wavevectors, with the long-ranged forces of the Born charges. A mode's diffusivity sums its couplings to the others by the heat flux, and we gave that sum's delta function a Gaussian's standard deviation of 0.95 meV, which is four spacings of the lower half of the modes. The modes have Bose–Einstein statistics, and the structure is frozen at every temperature. Anharmonicity, the long free paths of sound waves, any electrons' heat and a film's interfaces are left out.", "known_error": "It usually reads low, and it failed its check on films. For about 55 bulk oxide glasses at room temperature, it gave a median 0.8 of the measured value, and 0.65 to 1.1 for eight in ten. About a quarter of those were measured as diffusivities, which we multiplied by our own heat capacities. For 19 oxide and nitride films the median was 0.8 too, but that range was 0.5 to 1.6, and it predicted the changes between one laboratory's films no better than assuming none. In–Zn and In–Ga–Zn oxides read 0.45 to 0.75, and no oxide of Hf or Zr could be checked. Other temperatures are nearly unchecked, and the cold values can be much lower still, as Si₃N₄'s was at 100 K.", "at_300_k_w_per_m_k": 0.73, "along_x_y_and_z_at_300_k_w_per_m_k": [0.724, 0.734, 0.731], "by_temperature_w_per_m_k": {"100 K": 0.393, "150 K": 0.52, "200 K": 0.614, "250 K": 0.682, "300 K": 0.73, "400 K": 0.788, "500 K": 0.821, "600 K": 0.84}}, "dielectric_response": {"method": "Perturbation theory in r²SCAN+rVV10 by our DFT code, on a shifted 2×2×2 mesh, with the ions' part from the harmonic modes at Γ. One soft mode can dominate that part in a cell.", "known_error": "These weren't themselves checked against measurements. In 356 oxide cells both constants were a median 2% above those of a method in VASP, whose static constant erred by about 25% against measured oxides. That one was 1.6 to 1.8 times too high for five of nine films with much La or Zr, and only 0.4 to 0.6 of the four highest measured constants, those of Nb₂O₅, SrTa₂O₆, LaLuO₃ and a bismuth borate.", "electronic_dielectric_constant": 5.09, "static_dielectric_constant": 24.0, "mean_born_charges_e": {"Hf": 4.54, "La": 4.29, "N": -3.17, "O": -2.65}}, "notes_on_the_results": {"remarks": ["1 of the 6 melts showed Bragg peaks at first, and ended amorphous only when cooled again, faster."]}, "run_times": ["r²SCAN+rVV10 relaxation, perturbation theory with a field and Allen–Feldman sums in our DFT code (101 atoms): 1,066 s on 16 vCPUs (AMD EPYC)."]}